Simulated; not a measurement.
{"formula": "CuFeP2O7", "space_group": "P1", "property": "phonon spectrum", "method": {"name": "harmonic phonons by finite displacements in r²SCAN+U", "program": "The DFT code for the forces and phonopy 4.13 for the interpolation, with our own scripts for the force constants and sums", "known_error": "In our tests of r²SCAN on magnetic insulators, mostly with a U, the highest optical frequency at Γ, without any longitudinal shift, was typically 1% from the measured one and at worst 35% (17 crystals), and the entropy, which lacks the spins' part, up to 22% too low (4)."}, "notes": ["The force constants are from frozen waves at 12 distinct wavevectors, on a superlattice that is at least 12 Å across.", "The k-mesh stands for a supercell 42 Å across, and not the 48 or more that we aim at in a metal, to keep within our limits on one calculation's memory and time. The softest waves were calculated again with more k-points.", "The sums over the modes are given whether or not the crystal survives to each temperature, and leave out anharmonicity, thermal expansion and the spins' part.", "An instability between the calculated wavevectors could be missed, as could a weak one to a uniform strain.", "The Debye temperature is that of a Debye spectrum with the same mean frequency, and can lie far from the usual one, which rests on the sound waves.", "The dispersion's lines are in the reciprocal axes of the conventional cell, and run from Γ up to the wave that doubles the primitive cell. A point with * is interpolated, which is least sure for the lowest branches, and can make a real mode imaginary. Without the LO–TO splitting, its longitudinal modes may be too low at ζ = 0, and any interpolated point is less sure.", "Wavevectors q are in the reciprocal axes of the conventional cell.", "The remaining notes are on the crystal's structure and ground state.", "r²SCAN binds monovalent Cu in oxides too weakly against divalent Cu and the metal, by about 0.1 eV for each Cu atom in our test against measurement. So it makes Cu₂O unstable against CuO and Cu, though the real one is stable.", "r²SCAN+U can choose the wrong magnetic order, or give one to a crystal that really has none.", "With a U, an order of the d orbitals can distort a crystal far more than it really does."], "caution": "Some of these results are doubtful; see the notes after them.", "values": {"has_imaginary_modes": null, "highest_frequency_cm-1": 1145, "optical_frequencies_at_gamma_cm-1": [73, 81, 132, 147, 160, 178, 197, 209, 244, 299, 343, 366, 368, 376, 396, 418, 451, 503, 514, 528, 564, 573, 714, 926, 1009, 1036, 1060, 1088, 1114, 1140], "frequencies_at_zone_boundary_cm-1": {"q = (1/2, 1/2, 0)": [17, 57, 108, 123, 124, 142, 159, 162, 182, 211, 219, 231, 262, 311, 330, 348, 379, 387, 415, 446, 508, 546, 551, 566, 588, 709, 926, 1004, 1020, 1040, 1098, 1110, 1134], "q = (1/2, 0, 1/2)": [41, 73, 106, 119, 131, 136, 167, 183, 200, 209, 245, 250, 266, 306, 321, 344, 354, 377, 415, 445, 506, 536, 545, 578, 596, 710, 925, 1005, 1016, 1045, 1098, 1107, 1138], "q = (1/2, 0, 0)": [41, 97, 116, 123, 130, 135, 154, 174, 204, 227, 234, 257, 260, 273, 303, 343, 349, 394, 402, 468, 504, 517, 541, 576, 579, 719, 941, 999, 1021, 1031, 1090, 1102, 1130], "q = (0, 0, 1/2)": [43, 51, 91, 113, 122, 149, 160, 164, 173, 209, 215, 238, 255, 313, 349, 361, 369, 399, 436, 454, 511, 519, 522, 566, 587, 706, 922, 1001, 1032, 1048, 1097, 1113, 1121], "q = (1/2, 1/2, 1/2)": [45, 60, 76, 112, 113, 125, 134, 158, 178, 188, 214, 241, 300, 333, 344, 359, 393, 403, 411, 442, 505, 514, 546, 565, 582, 725, 929, 1000, 1026, 1042, 1091, 1116, 1141], "q = (0, 1/2, 1/2)": [49, 96, 116, 125, 136, 147, 152, 173, 204, 217, 228, 247, 270, 281, 305, 357, 361, 384, 422, 466, 505, 513, 523, 567, 583, 726, 934, 997, 1027, 1034, 1093, 1102, 1116], "q = (0, 1/2, 0)": [50, 77, 96, 116, 124, 132, 168, 180, 189, 214, 234, 254, 261, 303, 334, 342, 363, 392, 430, 457, 502, 515, 527, 574, 592, 706, 923, 1011, 1029, 1044, 1090, 1101, 1145]}, "dispersion_cm-1": {"(ζ, 0, 0)": {"ζ = 0": [0, 0, 0, 73, 81, 132, 147, 160, 178, 197, 209, 244, 299, 343, 366, 368, 376, 396, 418, 451, 503, 514, 528, 564, 573, 714, 926, 1009, 1036, 1060, 1088, 1114, 1140], "ζ = 1/4*": [44, 66, 83, 110, 119, 146, 152, 156, 171, 199, 230, 239, 289, 314, 334, 358, 364, 391, 413, 460, 503, 515, 534, 570, 576, 716, 933, 1005, 1029, 1046, 1088, 1109, 1135], "ζ = 1/2": [41, 97, 116, 123, 130, 135, 154, 174, 204, 227, 234, 257, 260, 273, 303, 343, 349, 394, 402, 468, 504, 517, 541, 576, 579, 719, 941, 999, 1021, 1031, 1090, 1102, 1130]}, "(0, ζ, 0)": {"ζ = 0": [0, 0, 0, 73, 81, 132, 147, 160, 178, 197, 209, 244, 299, 343, 366, 368, 376, 396, 418, 451, 503, 514, 528, 564, 573, 714, 926, 1009, 1036, 1060, 1088, 1114, 1140], "ζ = 1/4*": [54, 57, 62, 97, 117, 134, 149, 163, 186, 194, 224, 243, 281, 337, 346, 355, 371, 390, 427, 452, 506, 515, 525, 569, 582, 710, 925, 1009, 1032, 1052, 1092, 1105, 1142], "ζ = 1/2": [50, 77, 96, 116, 124, 132, 168, 180, 189, 214, 234, 254, 261, 303, 334, 342, 363, 392, 430, 457, 502, 515, 527, 574, 592, 706, 923, 1011, 1029, 1044, 1090, 1101, 1145]}, "(0, 0, ζ)": {"ζ = 0": [0, 0, 0, 73, 81, 132, 147, 160, 178, 197, 209, 244, 299, 343, 366, 368, 376, 396, 418, 451, 503, 514, 528, 564, 573, 714, 926, 1009, 1036, 1060, 1088, 1114, 1140], "ζ = 1/4*": [38, 51, 64, 88, 113, 133, 149, 162, 179, 192, 222, 232, 286, 336, 348, 359, 377, 397, 429, 452, 511, 514, 523, 566, 579, 710, 924, 1005, 1034, 1053, 1094, 1116, 1127], "ζ = 1/2": [43, 51, 91, 113, 122, 149, 160, 164, 173, 209, 215, 238, 255, 313, 349, 361, 369, 399, 436, 454, 511, 519, 522, 566, 587, 706, 922, 1001, 1032, 1048, 1097, 1113, 1121]}}, "density_of_states": {"bin_width_cm-1": 100, "percent_of_modes": [8, 20, 12, 15, 6, 15, 0, 3, 0, 4, 11, 6]}, "mean_frequency_cm-1": 468, "mean_frequency_by_element_cm-1": {"Cu": 149, "Fe": 211, "P": 629, "O": 504}, "debye_temperature_of_the_mean_frequency_K": 897, "widest_gap_cm-1": 195, "branch_groups": [{"branches": 20, "range_cm-1": [0, 468], "kinetic_energy_percent": {"O": 61, "Cu": 15, "Fe": 14}}, {"branches": 3, "range_cm-1": [500, 552], "kinetic_energy_percent": {"O": 66, "P": 32}}, {"branches": 2, "range_cm-1": [563, 596], "kinetic_energy_percent": {"O": 72, "P": 25}}, {"branches": 1, "range_cm-1": [704, 726], "kinetic_energy_percent": {"P": 60, "O": 39}}, {"branches": 1, "range_cm-1": [921, 941], "kinetic_energy_percent": {"O": 83, "P": 17}}, {"branches": 3, "range_cm-1": [993, 1061], "kinetic_energy_percent": {"O": 64, "P": 36}}, {"branches": 3, "range_cm-1": [1086, 1145], "kinetic_energy_percent": {"O": 73, "P": 27}}], "zero_point_energy_meV_per_atom": 87.0, "vibrational_free_energy_meV_per_atom": {"50 K": 87, "100 K": 85, "200 K": 76, "298 K": 60, "600 K": -20, "1000 K": -177}, "vibrational_entropy_J_per_K_mol_atoms": {"50 K": 1.7, "100 K": 5.2, "200 K": 12.3, "298 K": 18.2, "600 K": 31.8, "1000 K": 43.5}, "isochoric_heat_capacity_J_per_K_mol_atoms": {"50 K": 3.1, "100 K": 7.3, "200 K": 13.2, "298 K": 16.7, "600 K": 21.7, "1000 K": 23.6}, "isochoric_specific_heat_at_298_K_J_per_g_K": 0.628, "mean_on_site_force_constant_N_per_m": {"Cu": 117, "Fe": 192, "P": 948, "O": 346}, "rms_displacement_along_one_axis_at_298_K_Å": null, "rms_displacement_along_one_axis_at_0_K_Å": null, "rms_displacement_by_axis_at_298_K_Å": null}, "structure": {"cell": {"a": 4.526, "b": 5.246, "c": 5.406, "alpha": 102.56, "beta": 99.16, "gamma": 100.17}, "sites": [["Cu", "1a", 0, 0, 0], ["Fe", "1a", 0.0027, 0.6259, 0.3877], ["P", "1a", 0.4217, 0.5039, 0.9059], ["P", "1a", 0.6048, 0.0837, 0.4915], ["O", "1a", 0.2282, 0.3736, 0.0716], ["O", "1a", 0.2493, 0.6463, 0.7397], ["O", "1a", 0.2993, 0.9255, 0.317], ["O", "1a", 0.5215, 0.2576, 0.7369], ["O", "1a", 0.7271, 0.6868, 0.0622], ["O", "1a", 0.7797, 0.2564, 0.3498], ["O", "1a", 0.8006, 0.9114, 0.6102]], "relaxed_in": "r²SCAN+U (U = 2.5 eV on Fe)", "starting_structure": "a calculated one from the Open Quantum Materials Database"}, "ground_state": {"method": "r²SCAN+U", "program": "dft", "energy_above_hull_meV_per_atom": 20, "magnetic_order": "antiferromagnetic"}, "notes_on_the_results": {"notes": ["With so small a gap the electrons are smeared by 0.15 eV, as a metal's are, which can put some of them across it.", "The band gap in r²SCAN+U is too small for Born charges, so the LO–TO splitting is left out near Γ, and the top of each band of modes may be too low. So may the highest frequency, and any gap between the bands may be too wide or not be real.", "The mode of 17 cm⁻¹ at q = (1/2, 1/2, 0) is within the calculation's noise of zero, and so might be imaginary.", "The zone's boundary is listed only where a wave doubles the cell. The softest mode there has 73% of its kinetic energy on O, 13% on P and 13% on Fe. O moves furthest.", "A mode at Γ or on the zone's boundary is too soft, beside the calculation's noise, to be sure of its frequency or that it's real, so the displacements are unsettled and may be far off, and the sums at 50 to 200 K are less sure than the rest.", "The forces are those of its calculated antiferromagnetic order at 0 K.", "Its d or f orbitals are ordered, and how its modes split depends on which of their states the search found.", "The remaining notes are on the crystal's structure and ground state.", "The crystal's relaxation began in space group C2 with 11 atoms in the primitive cell, and didn't keep that symmetry.", "The crystal has moments on Cu, which has no U, and in our tests on such compounds so narrow a gap in r²SCAN+U was typically a seventh of HSE06's."]}, "run_times": {"this_property": ["r²SCAN+U single point, 629 runs (spin-polarised): from 46 s (22 atoms, 288 k-points) to 27 min (88 atoms, 72 k-points) on 16 vCPUs, summing to 67 h.", "phonopy, phonon spectrum and thermal properties from given force constants (11 atoms): 3 s on 4 vCPUs (Intel Xeon).", "phonopy, phonon density of states from given force constants (11 atoms): 2 s on 4 vCPUs (Intel Xeon).", "phonopy, phonon dispersion from given force constants (11 atoms): 1 s on 4 vCPUs (Intel Xeon).", "Together these used 1067 vCPU-hours."]}}